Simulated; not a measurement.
{"formula": "VCl4", "space_group": "P-1", "property": "magnetic ground state among collinear orders", "method": {"name": "r²SCAN+U+rVV10 (U = 1 eV on V)", "program": "dft", "known_error": "On oxides and halides with a U in our tests, it told rightly whether a magnet has a net moment or is an antiferromagnet in 158 of 184, missed measured ordered moments by 0.3 μB on average, and gave an order to 10 of 11 that really have none. Its competing phases and elements may have used any of our builds. Put on one zero, their energies agreed within 0.13 meV per atom in nine of ten, but about one magnetic run in fifty ended in another state."}, "notes": ["The moments are spins alone, and a site's is that within a sphere whose radius is about 0.4 of its atom's shortest bond.", "A label such as V1 counts that element's sites, in the structure's order.", "In our tests on five chlorides and bromides, the gap in r²SCAN with a U was up to 1.5 eV too narrow.", "A U can give moments to a compound with one d electron that really has none, as it does the metal SrVO₃, and VO₂, whose ions really pair."], "caution": "Some of these results are doubtful; see the notes after them.", "structure": {"cell": {"a": 6.312, "b": 9.507, "c": 9.526, "alpha": 77.79, "beta": 89.43, "gamma": 89.59}, "sites": [["V", "2i", 0.0769, 0.2505, 0.1326], ["V", "2i", 0.4212, 0.2481, 0.6328], ["Cl", "2i", 0.0656, 0.0669, 0.3067], ["Cl", "2i", 0.0765, 0.5706, 0.8047], ["Cl", "2i", 0.084, 0.81, 0.0419], ["Cl", "2i", 0.1024, 0.3083, 0.5723], ["Cl", "2i", 0.3966, 0.3133, 0.0769], ["Cl", "2i", 0.4182, 0.5789, 0.3026], ["Cl", "2i", 0.427, 0.8078, 0.5495], ["Cl", "2i", 0.4295, 0.0711, 0.8134]], "relaxed_in": "r²SCAN+U+rVV10 (U = 1 eV on V)", "starting_structure": "a calculated one from the Materials Project"}, "values": {"magnetic_order": "ferromagnetic", "kind_of_order_is_decided_in_this_method": false, "net_moment_μB_per_formula_unit": 1.0, "magnetisation_T": 0.083, "site_moments_μB": {"V1": 0.89, "V2": 0.89}, "list_of_orders": [{"order": "parallel spins", "energy_meV_per_magnetic_atom": 0}, {"order": "spins opposed in all of the V1–V1 pairs at 4.97 Å, all of the V2–V2 pairs at 5.02 Å and none of the V1–V2 pairs at 5.22 Å", "energy_meV_per_magnetic_atom": 0.1}, {"order": "spins opposed in none of the V1–V1 pairs at 4.97 Å, all of the V2–V2 pairs at 5.02 Å and none of the V1–V2 pairs at 5.22 Å", "energy_meV_per_magnetic_atom": 0.3}]}, "ground_state": {"method": "r²SCAN+U+rVV10", "program": "dft", "energy_above_hull_meV_per_atom": 13}, "notes_on_the_results": {"notes": ["By their coarse meshes of k-points, the list's energies can be several meV off.", "The lowest orders that were compared lie within 1 meV per magnetic atom of each other, so in this method the crystal would order only below about 10 K, if at all, unless other pairs of spins couple more strongly.", "The crystal lies 13 meV per atom above another structure of this formula, one built by analogy with a form of NbCl₄, in space group P2/m.", "The magnetic order is undecided, since the lowest states are too close to rank with confidence. One of them has opposed spins and no net moment, and the values are for another.", "This is the lowest state found from 35 collinear starts. The list's distances and energies, per V, are from rougher runs with fewer k-points, on the structure relaxed from parallel spins. With the full k-points, and relaxed only where that promised a gain, the best other state lies 0.1 meV per V higher. The gap depends on the order: in r²SCAN+U+rVV10 and on the same k-points, another state, with opposed spins and no net moment, has a gap that is 0.10 eV wider. In the rougher runs, an opposed order at +0.9 meV per V has a gap in r²SCAN+U+rVV10 that is 0.20 eV wider than parallel spins'. The list leaves out further states, from +0.5 up.", "The electrons with a U may settle in several states, and this is the lowest that a search found in this cell."]}}